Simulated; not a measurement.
{"formula": "Mg6AlBi", "space_group": "Amm2", "property": "optical response and colour of a metal", "method": {"name": "r²SCAN", "program": "dft", "known_error": "In our tests on 21 metals, its reflectance near 633 nm missed the measured one by 4 percentage points in the median, but by 19 to 28 in copper, TiN and AuAl₂, and in an earlier test by 38 in VN."}, "notes": ["The spectrum is that of independent particles, without local fields or spin–orbit coupling. The free electrons' damping isn't calculated, but taken as 0.1 eV. The transitions between bands are smeared by 0.1 eV, and their lifetimes, which would smooth peaks and dips, are left out.", "A reflectance is a flat surface's at normal incidence, and the colour is that of its mirror reflection in daylight. They and ε are means over polarisations. The film is free-standing and has that mean ε, and the sunlight is AM1.5G. The sphere is far smaller than the wavelength, and a value for a range is a mean over photon energy.", "The lowest plasmon is taken as the first energy at which ε₁ rises through zero with an ε₂ under 2, or under 5 if that zero is sharp. The strongest peak of energy loss can lie far higher. Over 8 eV ε₁ often grazes zero, so the plasmon can be many eV wide, and another zero could have counted. Its energy hasn't been tested against measurement."], "structure": {"cell": {"a": 5.245, "b": 6.252, "c": 11.042}, "sites": [["Mg", "2a", 0, 0, 0], ["Mg", "2b", 0.5, 0, 0.1666], ["Mg", "4d", 0, 0.2457, 0.2477], ["Mg", "4e", 0.5, 0.2458, 0.4221], ["Al", "2a", 0, 0, 0.4826], ["Bi", "2b", 0.5, 0, 0.6724]], "relaxed_in": "r²SCAN", "starting_structure": "a calculated one from the Alexandria database"}, "values": {"unscreened_plasma_energy_of_free_electrons_eV": 5.64, "least_unscreened_plasma_energy_over_polarisations_eV": 5.3, "polarisation_of_plasmon_and_onset": "none, as they are those of the mean ε", "lowest_plasmon_eV": 11.9, "interband_onset_eV": null, "reflectance_percent": {"450 nm": 83, "550 nm": 82, "633 nm": 80, "650 nm": 79}, "permittivity_at_633_nm": {"ε1": -29, "ε2": 27}, "interband_ε2": {"0.5 eV": 145, "0.75 eV": 99, "1 eV": 73, "1.25 eV": 57, "1.5 eV": 40, "2 eV": 25, "3 eV": 7.0, "5 eV": 1.4}, "plasmonic_quality_−ε1/ε2_at_633_nm": 1.1, "colour_CIELAB": {"L*": 92, "a*": -1, "b*": -1, "C*": 1}, "sunlight_absorbed_by_an_opaque_piece_percent": 19, "daylight_through_a_10_nm_film_percent": 14, "width_of_hyperbolic_range_eV": 0.0, "absorption_of_a_small_sphere_in_water_um2_per_um3": {"400 to 700 nm": 6.9, "700 to 1350 nm": 2.0}, "mean_interband_ε2_from_800_to_2500_nm": 78}, "ground_state": {"method": "r²SCAN", "program": "dft", "energy_above_hull_meV_per_atom": 118, "magnetic_order": "none"}, "notes_on_the_results": {"notes": ["The free electrons' plasma energy is 5.64 eV (5.8 along a, 5.3 along b and 5.8 along c). With the transitions between bands, the lowest plasmon lies at 11.90 eV, where the mean ε₁ rises through zero and ε₂, with the free electrons' part, is 0.16.", "The mean ε₂ of the transitions between bands is already over 1 at 0.3 eV, the lowest energy that is looked at, so no onset is given. A clear window, in which it stays under 1 just above the plasmon, is looked for only where the plasmon lies under 5 eV.", "At 633 nm, depending on the polarisation, it reflects 83% along a, 77% along b and 80% along c, a contrast of 6 points.", "The absorption of a small sphere of it in water has no strong, clear peak between 0.5 and 5 eV, but rises to 137 μm² per μm³ by 5 eV. The sphere's plasmon needs ε₁ near −3.5 and a small ε₂."]}, "run_times": {"this_property": ["r²SCAN single point with independent-particle optics (8 atoms, 336 k-points, 168-point k-mesh for the optics, 95 bands, k·p interpolation between the k-points): 96 s on 4 vCPUs (Intel Xeon)."]}}